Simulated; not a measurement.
{"formula": "ZnC2O4", "space_group": "P2_1/c", "property": "Seebeck coefficient against doping and temperature", "of": {"carriers": "holes"}, "method": {"name": "Boltzmann equation at a constant relaxation time, on r²SCAN's bands with spin–orbit coupling", "program": "The DFT code and BoltzTraP2 26.3.1", "known_error": "In our only tests with gaps over 1 eV in r²SCAN, on three oxides and TiCoSb, whose gaps reach 2.2 eV, it fell short of all 14 measured coefficients, typically by a third."}, "notes": ["BoltzTraP2 interpolated the bands from 286 k-points that symmetry leaves distinct, and misses further points near the edges by about 1 meV.", "Each mass is that of one parabolic band with as many holes and the same conductivity or Seebeck coefficient.", "The values without an axis are for grains of all orientations side by side. In so low a symmetry the axes are the conductivity's principal ones, which are found anew at each doping and temperature.", "While one sign of carrier conducts, the coefficient depends on how the relaxation time changes with energy, and not on its length. The second set of values has scattering in proportion to the density of states, which in doped crystals missed measurements by more, nearly always falling short, and sometimes had the wrong sign.", "Doping only moves the Fermi level in the static crystal's bands, which is crude at 10²¹ per cm³. Phonon drag and polarons are left out, and whether the crystal can be so doped or so heated isn't calculated.", "The remaining notes are on the crystal's structure and ground state.", "The gap in r²SCAN is typically 20 to 30% too narrow, by our tests."], "caution": "Some of these results are doubtful; see the notes after them.", "values": {"net_doping_per_cm3": [1e+18, 1e+19, 1e+20, 1e+21], "seebeck_coefficient_microvolt_per_K": {"300 K": [703, 505, 308, 120], "600 K": [769, 571, 372, 176], "900 K": [804, 605, 407, 209]}, "seebeck_coefficient_with_scattering_by_density_of_states_microvolt_per_K": {"300 K": [666, 468, 276, 112], "600 K": [750, 552, 355, 163], "900 K": [787, 588, 390, 193]}, "seebeck_coefficient_by_axis_microvolt_per_K": {"best conducting": {"300 K": [708, 510, 313, 126], "600 K": [776, 578, 379, 184], "900 K": [811, 613, 414, 217]}, "second": {"300 K": [689, 491, 294, 108], "600 K": [750, 552, 353, 155], "900 K": [779, 581, 382, 183]}, "third": {"300 K": [693, 495, 297, 106], "600 K": [748, 549, 351, 153], "900 K": [779, 580, 382, 183]}}, "conductivity_over_relaxation_time_1e18_per_ohm_m_s": {"300 K": [0.018, 0.18, 1.8, 17], "600 K": [0.017, 0.17, 1.7, 16], "900 K": [0.016, 0.16, 1.6, 15]}, "conductivity_over_relaxation_time_by_axis_1e18_per_ohm_m_s": {"best conducting": {"300 K": [0.039, 0.39, 3.9, 38], "600 K": [0.038, 0.38, 3.8, 37], "900 K": [0.036, 0.36, 3.6, 35]}, "second": {"300 K": [0.0081, 0.08, 0.79, 7.0], "600 K": [0.0066, 0.066, 0.65, 5.9], "900 K": [0.0055, 0.055, 0.54, 5.0]}, "third": {"300 K": [0.008, 0.08, 0.79, 6.9], "600 K": [0.0065, 0.065, 0.64, 5.8], "900 K": [0.0054, 0.054, 0.53, 4.9]}}, "fermi_level_below_the_valence_band_top_eV": {"300 K": [-0.15, -0.09, -0.03, 0.06], "600 K": [-0.35, -0.23, -0.11, 0.03], "900 K": [-0.56, -0.38, -0.2, 0.0]}, "conductivity_mass_in_electron_masses": {"300 K": [1.5, 1.5, 1.6, 1.6], "600 K": [1.7, 1.7, 1.7, 1.7], "900 K": [1.8, 1.8, 1.8, 1.9]}, "seebeck_mass_in_electron_masses": {"300 K": [5.1, 5.1, 5.0, 4.5], "600 K": [4.2, 4.2, 4.2, 3.9], "900 K": [3.7, 3.7, 3.7, 3.5]}, "highest_power_factor_over_relaxation_time_1e10_W_per_m_K2_s": {"300 K": 27, "600 K": 51, "900 K": 66}, "doping_at_that_power_factor_per_cm3": {"300 K": 6e+20, "600 K": 1e+21, "900 K": 1e+21}, "seebeck_coefficient_at_that_power_factor_microvolt_per_K": {"300 K": 162, "600 K": 176, "900 K": 209}, "gap_of_these_bands_eV": 3.72}, "structure": {"cell": {"a": 5.331, "b": 5.118, "c": 6.132, "beta": 119.68}, "sites": [["Zn", "2a", 0, 0, 0], ["C", "4e", 0.4554, 0.1182, 0.9101], ["O", "4e", 0.2015, 0.2029, 0.8223], ["O", "4e", 0.3574, 0.7099, 0.6351]], "relaxed_in": "r²SCAN", "starting_structure": "a calculated one from the Materials Project"}, "ground_state": {"method": "r²SCAN", "program": "dft", "energy_above_hull_meV_per_atom": 81, "magnetic_order": "none"}, "notes_on_the_results": {"notes": ["The bands have a gap of 3.72 eV, against a gap of 3.73 eV without spin–orbit coupling.", "Within 0.3 eV of their top, the valence bands have maxima at the zone-boundary point k = (0, 0.5, 0.5) (one valley, shared by 2 bands) and at Γ (one valley, 0.22 eV lower). Here k is in the reciprocal axes of the conventional cell. Valleys with a barrier of under 15 meV between them count as one.", "The highest power factor is sought among the dopings of 10¹⁷ to 10²¹ per cm³ that give the coefficient the carriers' own sign, and leave the Fermi level within 0.5 eV of the gap. At 600 and 900 K it is still rising at one of those limits."]}, "run_times": {"this_property": ["r²SCAN+SOC single point with band energies, 2 runs (14 atoms, 72 k-points): 16 s (bands at 88 k-points) and 30 s (bands at 230 k-points) on 16 vCPUs (AMD EPYC).", "BoltzTraP2, band interpolation and Boltzmann transport (14 atoms, 6 bands, 286 irreducible k-points): 5 s on 4 vCPUs (AMD EPYC).", "BoltzTraP2, band interpolation and search for valleys (14 atoms, 6 bands, 286 irreducible k-points): 3 s on 4 vCPUs (AMD EPYC).", "Together these used 13 vCPU-minutes."]}}